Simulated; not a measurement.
{"material": "amorphous SiO₂/largely crystalline HfO₂ with an oxide layer of 75% Nb and 25% Ge", "family": "dipole layers between amorphous silica and largely crystalline hafnia", "design": {"dopant": "Ge", "codopant": "Nb", "share": 75}, "added_cations_1e14_per_cm2": {"Ge": 1.81, "Nb": 5.44}, "method": "Learned potentials made this structure. NEP89 quenched the two films, and PET-MAD relaxed them, and then, with every mass set to 25 u, melted the middle of the stack at 5000 K, held it at 3200 K for 4.5 ps, cooled it to 1400 K in 9 ps and then to 100 K, and relaxed it. r²SCAN at 500 eV (PAW, Γ point, dipole correction) then relaxed it for up to 12 steps, towards 0.12 eV/Å. Atoms tagged 0 stayed where the potentials put them, and those tagged 2 moved as one body. The undoped stacks' and crystalline oxides' values were calculated beforehand in the DFT code, with the same PAW files. A threshold shift is the vacuum step of a blank, which is the same stack with a layer of HfO₂, less this stack's.", "check_against_measurements": "This method missed its check: for six elements, differences between mean shifts were 0.32 V off, where 0.25 was allowed and predicting no change gives 0.44. That supports a large change's direction, and not its size. The other quantities are unchecked. No measured shift was compared for Ge. No measured shift was compared for Nb.", "limits": "There is no silicon channel, gate metal or fixed charge, and the layer was put at the interface by hand. The potentials have no explicit long-range electrostatics. PET-MAD's energies favour large dipoles more than r²SCAN's do, so it probably exaggerates differences between layers. The slab's free faces can set its gap. The melt's height is fixed by an assumed volume for each oxide, which the added thickness mostly repeats.", "note": "This is one small glass. Its step scatters from glass to glass by 0.6 to 1.2 V, depending on the layer, so only the mean of many is a prediction. A state's shares are as the DFT code divides it among the atoms, and another division would give other shares.", "zero_of_the_shifts": "The blank only adds HfO₂ to HfO₂, which should shift nothing, yet its vacuum step lies 0.26 ± 0.05 V from that of the stack with no layer, for an unknown cause. So the zero of these shifts is unsure by about that much, and those from the blank were mostly more negative than the measured ones. This layer's mean shift is negative from the blank and positive from the stack with no layer, so the calculation doesn't show which way it moves a threshold.", "threshold_shift_of_all_cells_V": {"mean": -0.16, "standard_error": 0.061, "cells": 126, "mean_from_the_stack_with_no_layer": 0.1}, "r2SCAN": {"vacuum_step_hafnia_less_silica_eV": -1.803, "slab_gap_eV": 3.095, "highest_filled_state_shares": {"O": 0.95, "Si": 0.02, "Hf": 0.0, "Nb": 0.02, "Ge": 0.0}, "lowest_empty_state_shares": {"O": 0.31, "Si": 0.0, "Hf": 0.06, "Nb": 0.63, "Ge": 0.0}, "threshold_shift_V": 0.421, "largest_force_left_eV_per_angstrom": 0.109, "dopants": {"Ge": {"effective_coordination_number": 3.96, "oxygen_bond_angstrom": 1.745, "share_of_its_oxygens_on_Si": 0.25, "share_of_its_oxygens_on_Hf": 0.25}, "Nb": {"effective_coordination_number": 4.82, "oxygen_bond_angstrom": 1.94, "share_of_its_oxygens_on_Si": 0.1, "share_of_its_oxygens_on_Hf": 0.66}}, "Si_O_Si_bridges": 45, "oxygens_on_one_Si": 6, "O_O_bonds": 0}, "structure_from_the_learned_potentials": {"cell_angstrom": [10.5, 10.5, 30.0], "elements": "O O O O O O O O Si O Si O O O Si O Si O O Si O Si O O Si Si Si O O O Si O O O Si O Si O O O Si O O O O O O O O Si Si Si Si O Si O O O O Si O O Si O Si O Si O O O Si Si Hf O O Hf Hf O O O O Hf O O O O O Hf O Hf O O O O Hf O O Hf O Hf O Hf O O O O O O Hf O O O O Hf Hf Hf O Hf O O Hf O O O Hf O Hf O O O Hf Hf O O Hf O Hf O O O Hf O Hf O O Nb O O O O O Nb O O O O Ge O O Ge Nb O Nb Nb O Nb O O O O O", "tags": "001010101101101100101000000111100101010101101000101000101111001110101011212122221212212111121121211212122211222212112122112122122122112111121211111111111111111111111111111", "positions_angstrom": [[5.346, 7.885, 5.677], [6.791, 5.822, 6.078], [6.978, 6.61, 12.274], [0.037, 2.566, 6.893], [5.477, 4.974, 13.984], [3.437, 4.273, 8.312], [7.924, 4.304, 12.918], [1.665, 0.792, 5.925], [3.577, 8.054, 11.597], [6.442, 1.134, 10.397], [1.586, 2.216, 6.687], [7.424, 5.164, 10.195], [10.166, 8.049, 10.835], [2.336, 8.826, 7.423], [7.196, 10.39, 9.62], [1.857, 3.603, 10.129], [7.77, 0.373, 6.526], [4.191, 5.452, 6.054], [4.267, 2.434, 9.848], [1.474, 7.513, 7.9], [5.908, 3.693, 11.568], [8.383, 5.905, 6.347], [7.542, 0.557, 8.121], [5.347, 9.317, 7.874], [9.937, 8.491, 6.137], [5.214, 8.133, 8.988], [2.143, 9.734, 6.062], [0.29, 2.755, 11.879], [4.336, 6.786, 12.277], [4.014, 8.033, 10.037], [9.449, 9.342, 11.522], [5.153, 6.782, 8.073], [8.458, 3.424, 8.212], [2.187, 0.909, 10.947], [2.932, 2.97, 9.127], [3.763, 9.547, 12.174], [5.375, 6.476, 6.476], [0.817, 1.312, 18.92], [8.534, 5.994, 7.972], [2.01, 7.807, 11.84], [9.028, 3.075, 6.714], [7.816, 10.022, 18.14], [9.879, 4.479, 9.894], [8.937, 9.77, 6.227], [0.785, 5.561, 11.587], [9.098, 7.178, 5.6], [3.725, 9.862, 5.621], [1.899, 6.135, 7.12], [8.588, 10.105, 10.39], [8.52, 4.809, 9.083], [4.262, 6.0, 13.697], [2.922, 4.879, 6.881], [5.168, 9.394, 6.245], [10.449, 7.977, 7.592], [7.312, 7.929, 13.236], [0.84, 8.941, 5.358], [6.482, 8.874, 9.809], [10.405, 0.042, 12.081], [8.707, 8.634, 12.769], [0.959, 1.26, 12.036], [6.382, 10.398, 5.812], [2.355, 1.893, 8.073], [0.928, 7.055, 10.926], [4.617, 1.456, 12.232], [5.394, 2.239, 10.981], [8.192, 1.866, 6.018], [3.235, 0.57, 12.208], [2.261, 3.598, 6.089], [1.536, 7.015, 9.425], [8.988, 4.465, 5.863], [0.55, 4.082, 10.919], [7.046, 5.01, 11.776], [3.901, 2.4, 24.217], [2.785, 8.81, 16.567], [2.612, 4.153, 24.587], [6.487, 6.104, 19.713], [1.235, 4.152, 23.117], [0.113, 9.402, 22.82], [7.893, 5.895, 22.626], [7.887, 9.397, 22.626], [2.326, 1.218, 16.563], [3.897, 9.4, 24.217], [9.118, 0.08, 20.253], [5.366, 5.901, 22.819], [5.051, 7.65, 24.638], [8.301, 5.172, 19.711], [2.639, 9.4, 22.634], [3.955, 8.164, 18.387], [0.396, 8.81, 18.602], [9.67, 6.14, 20.818], [10.319, 0.638, 16.796], [7.857, 7.649, 24.578], [6.518, 0.652, 20.928], [6.484, 7.592, 21.035], [1.234, 7.653, 23.119], [3.415, 7.892, 20.51], [2.606, 0.65, 24.588], [3.688, 9.923, 20.776], [2.842, 9.86, 18.949], [3.903, 5.9, 24.215], [1.558, 0.425, 21.062], [6.486, 4.152, 23.112], [1.127, 3.669, 15.562], [10.298, 7.653, 24.642], [5.053, 4.151, 24.639], [2.609, 7.653, 24.59], [5.264, 9.395, 19.558], [0.954, 7.498, 21.095], [9.146, 9.4, 24.21], [2.643, 5.904, 22.633], [0.115, 2.402, 22.821], [5.362, 9.402, 22.822], [4.543, 6.22, 19.01], [9.148, 2.401, 24.21], [7.32, 9.246, 20.028], [7.528, 8.526, 16.618], [5.049, 0.651, 24.641], [2.116, 2.502, 20.252], [7.856, 0.653, 24.575], [10.296, 0.651, 24.639], [1.511, 10.122, 17.437], [9.705, 2.927, 17.726], [7.859, 4.154, 24.587], [9.043, 7.986, 20.534], [6.479, 0.652, 23.109], [7.89, 2.409, 22.626], [0.18, 9.379, 20.469], [0.118, 5.903, 22.826], [10.3, 4.15, 24.641], [3.994, 1.501, 20.483], [1.232, 0.652, 23.117], [9.147, 5.899, 24.212], [9.544, 8.13, 16.648], [7.154, 7.567, 18.519], [6.482, 7.652, 23.109], [2.283, 6.915, 18.306], [2.379, 6.14, 20.189], [7.362, 1.714, 13.402], [3.433, 4.295, 19.991], [2.641, 2.398, 22.635], [8.131, 4.16, 17.713], [5.363, 2.402, 22.821], [9.123, 1.042, 18.454], [1.14, 4.168, 21.012], [4.937, 2.614, 18.438], [0.196, 6.89, 17.444], [6.306, 9.238, 13.092], [2.165, 3.319, 18.258], [2.061, 1.054, 13.28], [0.35, 5.937, 19.263], [1.208, 6.397, 15.919], [1.026, 2.45, 17.002], [6.193, 4.784, 18.02], [9.356, 5.624, 17.202], [3.583, 4.776, 16.496], [7.167, 10.257, 15.54], [2.185, 5.045, 15.417], [6.135, 3.988, 20.834], [2.851, 5.171, 13.829], [4.198, 8.763, 15.479], [5.912, 2.284, 20.104], [4.371, 10.268, 14.713], [6.212, 0.404, 14.137], [6.7, 3.416, 14.249], [5.333, 8.458, 16.829], [4.242, 4.332, 18.191], [7.348, 7.587, 14.83], [4.104, 7.188, 14.788], [7.523, 2.349, 18.939], [7.601, 3.671, 15.835], [5.433, 2.168, 14.824]]}, "structure_after_r2SCAN": {"cell_angstrom": [10.5, 10.5, 30.0], "elements": "O O O O O O O O Si O Si O O O Si O Si O O Si O Si O O Si Si Si O O O Si O O O Si O Si O O O Si O O O O O O O O Si Si Si Si O Si O O O O Si O O Si O Si O Si O O O Si Si Hf O O Hf Hf O O O O Hf O O O O O Hf O Hf O O O O Hf O O Hf O Hf O Hf O O O O O O Hf O O O O Hf Hf Hf O Hf O O Hf O O O Hf O Hf O O O Hf Hf O O Hf O Hf O O O Hf O Hf O O Nb O O O O O Nb O O O O Ge O O Ge Nb O Nb Nb O Nb O O O O O", "tags": "001010101101101100101000000111100101010101101000101000101111001110101011212122221212212111121121211212122211222212112122112122122122112111121211111111111111111111111111111", "positions_angstrom": [[5.346, 7.885, 5.677], [6.791, 5.822, 6.078], [6.934, 6.578, 12.251], [0.037, 2.566, 6.893], [5.418, 4.932, 13.947], [3.437, 4.273, 8.312], [7.896, 4.273, 12.9], [1.665, 0.792, 5.925], [3.551, 8.04, 11.583], [6.429, 1.109, 10.39], [1.586, 2.216, 6.687], [7.407, 5.126, 10.187], [10.14, 8.021, 10.843], [2.336, 8.826, 7.423], [7.194, 10.378, 9.607], [1.854, 3.587, 10.133], [7.77, 0.373, 6.526], [4.191, 5.452, 6.054], [4.259, 2.419, 9.839], [1.474, 7.513, 7.9], [5.887, 3.658, 11.564], [8.383, 5.905, 6.347], [7.542, 0.557, 8.121], [5.347, 9.317, 7.874], [9.937, 8.491, 6.137], [5.214, 8.133, 8.988], [2.143, 9.734, 6.062], [0.27, 2.73, 11.858], [4.297, 6.759, 12.254], [4.006, 8.044, 10.03], [9.426, 9.318, 11.516], [5.153, 6.782, 8.073], [8.458, 3.424, 8.212], [2.152, 0.874, 10.922], [2.932, 2.97, 9.127], [3.728, 9.529, 12.173], [5.375, 6.476, 6.476], [0.722, 1.242, 18.882], [8.534, 5.994, 7.972], [1.988, 7.797, 11.839], [9.028, 3.075, 6.714], [7.709, 9.935, 18.121], [9.877, 4.485, 9.895], [8.937, 9.77, 6.227], [0.785, 5.544, 11.585], [9.098, 7.178, 5.6], [3.725, 9.862, 5.621], [1.899, 6.135, 7.12], [8.584, 10.098, 10.384], [8.52, 4.809, 9.083], [4.202, 5.955, 13.662], [2.922, 4.879, 6.881], [5.168, 9.394, 6.245], [10.449, 7.977, 7.592], [7.269, 7.897, 13.208], [0.84, 8.941, 5.358], [6.489, 8.857, 9.804], [10.387, 0.011, 12.088], [8.658, 8.621, 12.753], [0.932, 1.234, 12.015], [6.382, 10.398, 5.812], [2.355, 1.893, 8.073], [0.913, 7.039, 10.922], [4.587, 1.424, 12.202], [5.379, 2.208, 10.964], [8.192, 1.866, 6.018], [3.203, 0.551, 12.18], [2.261, 3.598, 6.089], [1.529, 7.018, 9.428], [8.988, 4.465, 5.863], [0.544, 4.068, 10.914], [7.017, 4.981, 11.759], [3.782, 2.278, 24.193], [2.71, 8.758, 16.517], [2.492, 4.031, 24.563], [6.372, 6.02, 19.672], [1.116, 4.03, 23.093], [-0.006, 9.28, 22.796], [7.774, 5.773, 22.602], [7.768, 9.275, 22.602], [2.195, 1.141, 16.5], [3.778, 9.278, 24.193], [9.01, -0.024, 20.229], [5.247, 5.779, 22.795], [4.932, 7.528, 24.614], [8.181, 5.075, 19.677], [2.52, 9.278, 22.61], [3.852, 8.092, 18.329], [0.322, 8.722, 18.592], [9.567, 6.004, 20.782], [10.205, 0.575, 16.783], [7.738, 7.527, 24.554], [6.389, 0.544, 20.898], [6.365, 7.486, 21.012], [1.115, 7.531, 23.095], [3.25, 7.829, 20.449], [2.487, 0.528, 24.564], [3.556, 9.835, 20.736], [2.756, 9.789, 18.882], [3.784, 5.778, 24.191], [1.446, 0.294, 21.022], [6.367, 4.03, 23.088], [1.038, 3.605, 15.528], [10.179, 7.531, 24.618], [4.934, 4.029, 24.615], [2.49, 7.531, 24.566], [5.15, 9.289, 19.525], [0.832, 7.371, 21.076], [9.027, 9.278, 24.186], [2.524, 5.782, 22.609], [-0.004, 2.281, 22.797], [5.243, 9.281, 22.798], [4.419, 6.14, 19.004], [9.028, 2.28, 24.186], [7.201, 9.141, 20.0], [7.44, 8.459, 16.59], [4.93, 0.53, 24.617], [1.998, 2.419, 20.202], [7.737, 0.531, 24.55], [10.177, 0.529, 24.614], [1.412, 10.05, 17.397], [9.581, 2.84, 17.704], [7.74, 4.032, 24.563], [8.931, 7.856, 20.496], [6.36, 0.53, 23.085], [7.77, 2.287, 22.602], [0.048, 9.246, 20.456], [-0.001, 5.781, 22.802], [10.181, 4.028, 24.616], [3.862, 1.415, 20.43], [1.113, 0.53, 23.093], [9.028, 5.777, 24.188], [9.464, 8.079, 16.631], [7.042, 7.474, 18.491], [6.362, 7.53, 23.084], [2.185, 6.815, 18.233], [2.255, 6.064, 20.124], [7.319, 1.668, 13.383], [3.302, 4.211, 19.956], [2.522, 2.276, 22.611], [8.027, 4.087, 17.686], [5.244, 2.281, 22.797], [9.013, 0.956, 18.44], [0.986, 4.054, 20.978], [4.812, 2.536, 18.405], [0.1, 6.813, 17.398], [6.248, 9.192, 13.076], [2.05, 3.242, 18.213], [2.039, 1.042, 13.256], [0.239, 5.861, 19.217], [1.104, 6.324, 15.858], [0.898, 2.372, 16.955], [6.082, 4.708, 17.987], [9.238, 5.565, 17.172], [3.48, 4.712, 16.458], [7.127, 10.204, 15.523], [2.098, 4.982, 15.364], [6.011, 3.87, 20.813], [2.789, 5.121, 13.787], [4.133, 8.71, 15.44], [5.793, 2.178, 20.067], [4.335, 10.23, 14.708], [6.17, 0.356, 14.124], [6.65, 3.376, 14.206], [5.259, 8.388, 16.789], [4.124, 4.252, 18.155], [7.293, 7.538, 14.798], [4.036, 7.129, 14.768], [7.395, 2.25, 18.915], [7.536, 3.617, 15.8], [5.373, 2.13, 14.77]]}, "run_times": ["melt and quench of 2 cells with the learned potential PET-MAD, 64 runs (171 atoms): 3,231 to 6,951 s each on 4 vCPUs (AMD EPYC).", "r²SCAN relaxation, 127 runs (171 atoms): 97 to 907 s each on 16 vCPUs (AMD EPYC, Intel Xeon).", "HSE06 single point, 4 runs (171 atoms): 388 to 1,281 s each on 16 vCPUs (AMD EPYC, Intel Xeon)."]}